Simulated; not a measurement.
{"formula": "Ba3Nb2O8", "space_group": "R-3m", "property": "dielectric response", "method": {"name": "r²SCAN perturbation theory, at 0 K", "program": "dft", "known_error": "In our tests against measurements, in r²SCAN, electronic permittivities under 5, in transition metals' compounds, were typically 10% off (4 crystals)."}, "notes": ["The indices and the reflectance, at normal incidence, hold well below the gap and above the vibrations, and the polarisability is by Clausius and Mossotti's relation. A single permittivity is a mean over directions, and the single index and the reflectance follow from the mean electronic permittivity. The principal indices are listed lowest first, and the birefringence is their spread.", "Tensors have x along a and y in the plane of a and b, and a Born tensor is that of the atom at its site's listed position, with a row for each direction of the field. An element's sites are numbered in the structure's order.", "The listed frequencies are harmonic, at Γ and transverse, with each degenerate set given once, and a negative one is imaginary. Stability away from Γ wasn't calculated.", "The remaining notes are on the crystal's structure and ground state.", "In a wide-gap oxide of Ti, V, Nb, Ta, Mo or W, the gap in r²SCAN is typically 0 to 15% below the measured edge of absorption, by our tests."], "values": {"static_permittivity": null, "electronic_permittivity": 3.56, "ionic_permittivity": null, "refractive_index": 1.89, "principal_refractive_indices": [1.876, 1.876, 1.906], "birefringence": 0.03, "reflectance_below_the_gap": 0.094, "electronic_polarisability_Å3_per_formula_unit": 24.9, "static_permittivity_tensor": null, "electronic_permittivity_tensor": [[3.52, 0, 0], [0, 3.52, 0], [0, 0, 3.63]], "born_charges_e": [{"site": "Ba1", "mean": 2.74, "tensor": [[2.79, 0, 0], [0, 2.79, 0], [0, 0, 2.65]]}, {"site": "Ba2", "mean": 2.99, "tensor": [[2.67, 0, 0], [0, 2.67, 0], [0, 0, 3.62]]}, {"site": "Nb", "mean": 3.87, "tensor": [[3.8, 0, 0], [0, 3.8, 0], [0, 0, 4.01]]}, {"site": "O1", "mean": -1.98, "tensor": [[-1.13, 0, 0], [0, -1.13, 0], [0, 0, -3.68]]}, {"site": "O2", "mean": -2.08, "tensor": [[-2.7, 0.78, 0.55], [0.78, -1.79, -0.32], [0.58, -0.33, -1.76]]}], "infrared_active_frequencies_cm-1": [-23, 74, 123, 148, 162, 273, 300, 315, 715, 746, 856], "permittivity_that_each_adds": null, "other_optical_frequencies_cm-1": [-47, 57, 86, 100, 106, 138, 165, 278, 319, 385, 711, 751, 851], "highest_polar_longitudinal_frequency_cm-1": 873}, "structure": {"cell": {"a": 6.062, "c": 21.362}, "sites": [["Ba", "3a", 0, 0, 0], ["Ba", "6c", 0, 0, 0.1993], ["Nb", "6c", 0, 0, 0.4056], ["O", "6c", 0, 0, 0.3196], ["O", "18h", 0.1663, 0.8337, 0.5655]], "relaxed_in": "r²SCAN", "starting_structure": "a measured one from the Crystallography Open Database"}, "ground_state": {"method": "r²SCAN", "program": "dft", "energy_above_hull_meV_per_atom": 24, "magnetic_order": "none"}, "notes_on_the_results": {"notes": ["The static permittivity is too unsure to count as a result. A vibration at Γ is imaginary, at 47i cm⁻¹, so in r²SCAN the crystal would distort, unless zero-point motion or heat holds it. The ions' response holds only at a minimum. Moving the atoms along the vibration at 47i cm⁻¹ would lower the space group to R-3. From the electrons and the real vibrations alone, the static permittivity would be 20.0 in the plane of a and b and 10.2 along c, with a mean of 16.7.", "The lowest optical vibration's kinetic energy is 100% O, and the highest one's 99% O.", "By site, the lowest vibration's kinetic energy is 100% O2.", "The structure's symmetry forbids piezoelectricity."]}, "run_times": {"this_property": ["r²SCAN DFPT Γ-point phonons, permittivity and Born charges with their ground state (13 atoms, 50 k-points): 3.9 min on 16 vCPUs (AMD EPYC)."]}}